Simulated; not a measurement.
{"formula": "Na2In2GeSe6", "space_group": "Cc", "property": "relaxed structure and ground state", "method": {"name": "r²SCAN", "program": "VASP 6.6.1", "in_general": "The crystal is relaxed with density functional theory in VASP, a plane-wave PAW code, using r²SCAN, a meta-GGA functional, with spin. DFT starts from a learned potential's guess (PET-MAD or PET-OMat) where that lies near the starting structure, and from the starting structure too where the guess goes far. A few collinear magnetic orders are tried wherever a moment survives, and the relaxation keeps the starting symmetry unless such an order lowers it. All this is at 0 K, for perfectly ordered crystals, without zero-point energy, spin–orbit coupling, a Hubbard U or long-range dispersion forces. VASP gives the energies, forces and stresses, and our own optimiser moves the atoms and the cell, with the stress corrected for the finite cutoff."}, "structure": {"cell": {"a": 12.72, "b": 8.252, "c": 12.938, "beta": 108.58}, "sites": [["Na", "4a", 0, 0.0741, 0], ["Na", "4a", 0.2201, 0.2928, 0.6755], ["In", "4a", 0.0411, 0.4197, 0.3157], ["In", "4a", 0.3581, 0.0588, 0.0121], ["Ge", "4a", 0.2953, 0.2234, 0.2568], ["Se", "4a", 0.0224, 0.2776, 0.4866], ["Se", "4a", 0.2159, -0.0007, 0.8174], ["Se", "4a", 0.2185, 0.2462, 0.0668], ["Se", "4a", 0.2536, 0.4589, 0.3419], ["Se", "4a", 0.4196, 0.2, 0.6307], ["Se", "4a", 0.4903, 0.2291, 0.3054]], "relaxed_in": "r²SCAN", "starting_structure": "a measured one from the Crystallography Open Database", "before_relaxation": {"space_group": "Cc", "cell": {"a": 12.707, "b": 8.116, "c": 12.76, "beta": 108.7}, "sites": [["Na", "4a", 0, 0.0736, 0], ["Na", "4a", 0.2173, 0.317, 0.6601], ["In", "4a", 0.0325, 0.4233, 0.3082], ["In", "4a", 0.3487, 0.0663, 0.0032], ["Ge", "4a", 0.2877, 0.2244, 0.2525], ["Se", "4a", 0.0147, 0.2762, 0.4789], ["Se", "4a", 0.208, 0.006, 0.8069], ["Se", "4a", 0.2128, 0.2582, 0.0606], ["Se", "4a", 0.2452, 0.4588, 0.341], ["Se", "4a", 0.4122, 0.1953, 0.6214], ["Se", "4a", 0.4817, 0.2344, 0.2987]]}}, "values": {"volume_Å3_per_atom": 29.26, "density_g_per_cm3": 4.24, "formation_energy_eV_per_atom": -0.847, "cohesive_energy_eV_per_atom": 3.21, "band_gap_eV": 1.87, "least_direct_gap_eV": 1.87, "magnetic_order": "none"}, "measured": ["Measured at an unlisted temperature: a = 12.707 Å, b = 8.116 Å, c = 12.760 Å and β = 108.70° (Zhou et al., Dalton Transactions, 2016; COD 7038848). The relaxed volume is 3.3% larger. In the measured cell, the relaxed fractional coordinates put every atom within 0.24 Å of its measured place."], "notes_on_the_results": {"notes": ["Relaxed Na₂In₂GeSe₆: space group Cc, 22 atoms in the primitive cell, 29.26 Å³ per atom, 4.24 g/cm³", "Neighbours: Na1 has 5 Se at 2.91 to 3.16 Å [distorted NaSe₅ trigonal bipyramid]. Na2 has 4 Se (1 at 2.88, 2 at 2.90 and 1 at 3.05 Å) [NaSe₄, with angles of 95 to 123°]. In1 and In2 have 4 Se at 2.58 to 2.64 Å [InSe₄ tetrahedron, angles 93 to 117°]. Ge has 4 Se (2 at 2.35, 1 at 2.36 and 1 at 2.38 Å) [GeSe₄ tetrahedron, angles 103 to 117°]. Se1 and Se5 have 2 In at 2.58 to 2.60 Å (100 to 102° apart) and 2 Na at 2.88 to 2.93 Å. Se2, Se3 and Se6 have 1 Ge at 2.35 to 2.36 Å, 1 In at 2.62 to 2.64 Å (Ge–Se–In 98 to 103°) and 1 Na at 2.97 to 3.05 Å. Se4 has 1 Ge at 2.38 Å, 1 In at 2.64 Å and 2 Na at 2.90 and 3.16 Å. The shortest In–Ge distance is 3.76 Å, Na–Ge 3.78 Å and In–In 3.96 Å.", "DFT ends in this structure both from the starting structure and from a learned potential's guess.", "Formation energy: −0.847 eV per atom, from bcc Na (space group Im-3m), tetragonal In (space group I4/mmm), Ge (space group Fd-3m) and trigonal Se (space group P3_121).", "Magnetism: no moments survive from a start with parallel spins.", "Band gap (r²SCAN): 1.87 eV, direct, at Γ. The valence bands are as high at a point near k = (0, 0.17, 0), to within 0.01 eV. Here k is in the reciprocal axes of the conventional cell."]}, "run_times": {"this_calculation": ["The learned potential PET-MAD, first guess at the structure, which DFT may not use (22 atoms): 12 s on 4 vCPUs (AMD EPYC).", "VASP, r²SCAN single point, 3 runs (22 atoms): from 4.1 min (15 k-points, spin-polarised, light settings) to 10 min (36 k-points) on 16 vCPUs (AMD EPYC), summing to 20 min.", "The learned potential PET-OMat, finite-difference Hessian to precondition DFT's relaxation, 2 runs (22 atoms): 13 to 14 s each on 4 vCPUs (AMD EPYC).", "VASP, r²SCAN relaxation, 2 runs (22 atoms): 9.3 min (15 k-points, 3 steps) and 14 min (9 k-points, 4 steps) on 16 vCPUs.", "VASP, r²SCAN single point with band energies (22 atoms, 18 k-points, bands at 64 k-points): 30 min on 16 vCPUs (Intel Xeon).", "Together these used 20 vCPU-hours."]}}